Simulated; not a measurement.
{"formula": "CuAgZn6", "space_group": "P-6m2", "property": "optical response and colour of a metal", "method": {"name": "r²SCAN", "program": "dft", "known_error": "In our tests on 21 metals, its reflectance near 633 nm missed the measured one by 4 percentage points in the median, but by 19 to 28 in copper, TiN and AuAl₂, and in an earlier test by 38 in VN."}, "notes": ["The spectrum is that of independent particles, without local fields or spin–orbit coupling. The free electrons' damping isn't calculated, but taken as 0.1 eV. The transitions between bands are smeared by 0.1 eV, and their lifetimes, which would smooth peaks and dips, are left out.", "A reflectance is a flat surface's at normal incidence, and the colour is that of its mirror reflection in daylight. They and ε are means over polarisations. The film is free-standing and has that mean ε, and the sunlight is AM1.5G. The sphere is far smaller than the wavelength, and a value for a range is a mean over photon energy. The dip is the lowest clear local minimum from 390 to 750 nm, and its place is only rough.", "The lowest plasmon is taken as the first energy at which ε₁ rises through zero with an ε₂ under 2, or under 5 if that zero is sharp. The strongest peak of energy loss can lie far higher. Over 8 eV ε₁ often grazes zero, so the plasmon can be many eV wide, and another zero could have counted. Its energy hasn't been tested against measurement."], "structure": {"cell": {"a": 5.465, "c": 4.325}, "sites": [["Cu", "1a", 0, 0, 0], ["Ag", "1d", "1/3", "2/3", 0.5], ["Zn", "3j", 0.5037, 0.4963, 0], ["Zn", "3k", 0.8378, 0.1622, 0.5]], "relaxed_in": "r²SCAN", "starting_structure": "a calculated one from the Open Quantum Materials Database"}, "values": {"unscreened_plasma_energy_of_free_electrons_eV": 8.98, "least_unscreened_plasma_energy_over_polarisations_eV": 8.9, "polarisation_of_plasmon_and_onset": "none, as they are those of the mean ε", "lowest_plasmon_eV": 12.11, "interband_onset_eV": null, "reflectance_percent": {"450 nm": 70, "550 nm": 63, "633 nm": 52, "650 nm": 49}, "permittivity_at_633_nm": {"ε1": 4.6, "ε2": 22}, "dip_in_reflectance": {"wavelength_nm": 690, "reflectance_percent": 41}, "interband_ε2": {"0.5 eV": 22, "0.75 eV": 5.3, "1 eV": 3.5, "1.25 eV": 5.2, "1.5 eV": 5.3, "2 eV": 23, "3 eV": 17, "5 eV": 3.3}, "colour_CIELAB": {"L*": 83, "a*": -3, "b*": -7, "C*": 8}, "sunlight_absorbed_by_an_opaque_piece_percent": 24, "daylight_through_a_10_nm_film_percent": 15, "width_of_hyperbolic_range_eV": 0.0, "absorption_of_a_small_sphere_in_water_um2_per_um3": {"400 to 700 nm": 9.5, "700 to 1350 nm": 5.0}, "mean_interband_ε2_from_800_to_2500_nm": 6.2}, "ground_state": {"method": "r²SCAN", "program": "dft", "energy_above_hull_meV_per_atom": 17, "magnetic_order": "none"}, "notes_on_the_results": {"notes": ["The free electrons' plasma energy is 8.98 eV (9.0 across c and 8.9 along c). The mean ε₁ first rises through zero at 1.79 eV, but with an ε₂ of 11 that is too damped to count as a plasmon. The lowest zero that is sharp, or has little loss, is the plasmon at 12.11 eV.", "Up to 8 eV, the mean ε₂ of the transitions between bands has a local peak of 29 at 2.3 eV. It is already over 1 at 0.3 eV, the lowest energy that is looked at, so no onset is given. A clear window, in which it stays under 1 just above the plasmon, is looked for only where the plasmon lies under 5 eV.", "At 633 nm, by axis, ε is 7.4 + 20i across c and −0.98 + 25i along c. Depending on the polarisation, it reflects 50% across c and 58% along c, a contrast of 8 points.", "Between 0.5 and 5 eV, a small sphere of it in water absorbs with its most prominent peak at 1.72 eV, where its cross-section for each volume is 31 μm² per μm³ and ε is −4.1 + 4.4i for the polarisation that absorbs most. By 5 eV that cross-section has risen further, to 121. The sphere's plasmon needs ε₁ near −3.5 and a small ε₂.", "From 1.77 eV to 2.18 eV, ε₁ is negative for one polarisation and positive for another. But to count as hyperbolic it has to be larger in size than ε₂ in both, and no such range is 0.05 eV wide. Within that stretch it comes nearest at 1.79 eV, where ε is 1.5 + 7.4i across c and −3.7 + 17i along c."]}, "run_times": {"this_property": ["r²SCAN single point with independent-particle optics (8 atoms, 640 k-points, 92 bands, k·p interpolation between the k-points): 58 s on 4 vCPUs (AMD EPYC)."]}}